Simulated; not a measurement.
{"material": "amorphous Ta₀.₉La₀.₁O₁.₇₅N₀.₄₄ on 4H-SiC", "family": "amorphous insulators on GaN and silicon carbide", "design": {"channel": "4H-SiC", "host": "Ta", "guest": "La", "share": 0.1, "nitrogen": 0.2}, "what": "one periodic stack of amorphous Ta₀.₉La₀.₁O₁.₇₅N₀.₄₄ and 4H-SiC(0001), with two interfaces", "formula": "La3Ta26C120H24N15O59Si120", "method": "Quenched from the melt with the learned potential PET-MAD, and partly relaxed in r²SCAN with the channel's inner planes held. The barriers use this stack's line-up, HSE06 edges for the channel, and dielectric-dependent PBE0 edges for the vibrating glass. The channel is two mirrored halves, whose backs are capped with hydrogen and face each other across a gap.", "check_against_measurements": {"summary": "Barriers for holes were compared with 18 photoemission values from three groups, mostly of simple oxides on GaN. A change of insulator within one group's values was 0.63 eV off, against 1.03 eV for predicting no change, but among the metal oxides alone it was hardly better than predicting no change. Barriers for electrons failed the same check (1.6 eV off, no better than no change), and oxynitrides, the interface's own dipole and the other properties are unchecked.", "properties": {"barrier for holes": {"bar": "missed, with an error in a change of 0.63 eV, where 0.5 was allowed and predicting no change gives 1.03", "least_change_taken_as_resolved": "0.65 eV"}}, "failed": {"barrier for electrons": "an error in a change of 1.63 eV, against a bar of 0.50 and 1.60 for predicting no change"}}, "known_limit": "Against 12 measured cases on GaN and SiC, ten of this method's conduction edges were within about 0.8 eV, as often high as low. MgO's was about 3 eV too low, and that of an oxide of Al and Ti 1.5 eV too high. So a change in the barrier for electrons between insulators was no better than predicting none.", "caveats": ["By our own rule, a cell is partly crystallised if its cations' strongest Bragg peak is over half a perfect crystal's. Glassy ones have 0.15 to 0.4 of it, and some lie between.", "The hybrid's gaps of these glasses can miss those of real films by about 2 eV either way. Silica's is 9.9 eV against a measured 8.9 (Afanas'ev and Stesmans, 2000), and MgO's barriers on GaN are 2.3 eV for holes and 0.1 for electrons, against a measured 1.2 and 2.8 (Supardan and colleagues, 2019)."], "quench_ps": 13.8, "partly_crystallised": false, "strongest_bragg_peak_of_the_cations": 0.214, "barriers_ev": {"electrons": 0.028, "holes": 1.223}, "r2scan_gap_at_one_k_point_ev": 2.442, "largest_force_left_ev_angstrom": 0.07, "structure_from_learned_potential": {"lattice_angstrom": [[9.228, 5.328, 0.0], [-9.228, 5.328, 0.0], [0.0, 0.0, 44.395]], "sites_fractional": [["Si", 0.0013, 0.5007, 0.6164], ["Si", 0.1693, 0.8347, 0.6181], ["Si", 0.0054, 0.0084, 0.6186], ["Si", 0.1681, 0.3347, 0.6166], ["Si", 0.3383, 0.6702, 0.6171], ["Si", 0.3369, 0.1742, 0.6159], ["Si", 0.5048, 0.5042, 0.6147], ["Si", 0.6669, 0.8352, 0.6153], ["Si", 0.5, 0.0004, 0.6196], ["Si", 0.6648, 0.3337, 0.6175], ["Si", 0.8352, 0.6724, 0.6191], ["Si", 0.83, 0.1695, 0.6188], ["C", 0.1687, 0.6682, 0.6034], ["C", 0.3347, 0.0027, 0.6044], ["C", 0.1688, 0.1696, 0.6022], ["C", 0.3352, 0.5022, 0.6029], ["C", 0.5008, 0.8375, 0.6024], ["C", 0.5034, 0.3375, 0.6017], ["C", 0.671, 0.67, 0.602], ["C", 0.8362, 0.0049, 0.6043], ["C", 0.6647, 0.167, 0.6036], ["C", 0.8338, 0.5032, 0.6045], ["C", 0.0029, 0.8378, 0.605], ["C", 0.9992, 0.3331, 0.6034], ["Si", 0.1671, 0.667, 0.5607], ["Si", 0.3337, 0.0002, 0.5611], ["Si", 0.1667, 0.1668, 0.5603], ["Si", 0.3334, 0.5004, 0.5604], ["Si", 0.4999, 0.8345, 0.5604], ["Si", 0.5007, 0.3339, 0.5599], ["Si", 0.6678, 0.6671, 0.5601], ["Si", 0.8342, 0.0015, 0.5611], ["Si", 0.666, 0.1662, 0.561], ["Si", 0.833, 0.5006, 0.5611], ["Si", 0.0004, 0.8342, 0.5614], ["Si", 0.9993, 0.3327, 0.5607], ["C", 0.1667, 0.5, 0.5465], ["C", 0.3333, 0.8333, 0.5465], ["C", 0.1667, 1.0, 0.5465], ["C", 0.3333, 0.3333, 0.5465], ["C", 0.5, 0.6667, 0.5465], ["C", 0.5, 0.1667, 0.5465], ["C", 0.6667, 0.5, 0.5465], ["C", 0.8333, 0.8333, 0.5465], ["C", 0.6667, 1.0, 0.5465], ["C", 0.8333, 0.3333, 0.5465], ["C", 0.0, 0.6667, 0.5465], ["C", 0.0, 0.1667, 0.5465], ["Si", 0.1667, 0.5, 0.5038], ["Si", 0.3333, 0.8333, 0.5038], ["Si", 0.1667, 1.0, 0.5038], ["Si", 0.3333, 0.3333, 0.5038], ["Si", 0.5, 0.6667, 0.5038], ["Si", 0.5, 0.1667, 0.5038], ["Si", 0.6667, 0.5, 0.5038], ["Si", 0.8333, 0.8333, 0.5038], ["Si", 0.6667, 1.0, 0.5038], ["Si", 0.8333, 0.3333, 0.5038], ["Si", 0.0, 0.6667, 0.5038], ["Si", 0.0, 0.1667, 0.5038], ["C", 0.1667, 0.6667, 0.4896], ["C", 0.3333, 0.0, 0.4896], ["C", 0.1667, 0.1667, 0.4896], ["C", 0.3333, 0.5, 0.4896], ["C", 0.5, 0.8333, 0.4896], ["C", 0.5, 0.3333, 0.4896], ["C", 0.6667, 0.6667, 0.4896], ["C", 0.8333, 0.0, 0.4896], ["C", 0.6667, 0.1667, 0.4896], ["C", 0.8333, 0.5, 0.4896], ["C", 0.0, 0.8333, 0.4896], ["C", 0.0, 0.3333, 0.4896], ["Si", 0.1667, 0.6667, 0.4471], ["Si", 0.3333, 0.0, 0.4471], ["Si", 0.1667, 0.1667, 0.4471], ["Si", 0.3333, 0.5, 0.4471], ["Si", 0.5, 0.8333, 0.4471], ["Si", 0.5, 0.3333, 0.4471], ["Si", 0.6667, 0.6667, 0.4471], ["Si", 0.8333, 0.0, 0.4471], ["Si", 0.6667, 0.1667, 0.4471], ["Si", 0.8333, 0.5, 0.4471], ["Si", 0.0, 0.8333, 0.4471], ["Si", 0.0, 0.3333, 0.4471], ["C", 1.0, 0.5, 0.4331], ["C", 0.1667, 0.8333, 0.4331], ["C", 0.0, 0.0, 0.4331], ["C", 0.1667, 0.3333, 0.4331], ["C", 0.3333, 0.6667, 0.4331], ["C", 0.3333, 0.1667, 0.4331], ["C", 0.5, 0.5, 0.4331], ["C", 0.6667, 0.8333, 0.4331], ["C", 0.5, 1.0, 0.4331], ["C", 0.6667, 0.3333, 0.4331], ["C", 0.8333, 0.6667, 0.4331], ["C", 0.8333, 0.1667, 0.4331], ["Si", 1.0, 0.5, 0.3904], ["Si", 0.1667, 0.8333, 0.3904], ["Si", 0.0, 0.0, 0.3904], ["Si", 0.1667, 0.3333, 0.3904], ["Si", 0.3333, 0.6667, 0.3904], ["Si", 0.3333, 0.1667, 0.3904], ["Si", 0.5, 0.5, 0.3904], ["Si", 0.6667, 0.8333, 0.3904], ["Si", 0.5, 1.0, 0.3904], ["Si", 0.6667, 0.3333, 0.3904], ["Si", 0.8333, 0.6667, 0.3904], ["Si", 0.8333, 0.1667, 0.3904], ["C", 0.1667, 0.6667, 0.3762], ["C", 0.3333, 0.0, 0.3762], ["C", 0.1667, 0.1667, 0.3762], ["C", 0.3333, 0.5, 0.3762], ["C", 0.5, 0.8333, 0.3762], ["C", 0.5, 0.3333, 0.3762], ["C", 0.6667, 0.6667, 0.3762], ["C", 0.8333, 0.0, 0.3762], ["C", 0.6667, 0.1667, 0.3762], ["C", 0.8333, 0.5, 0.3762], ["C", 0.0, 0.8333, 0.3762], ["C", 0.0, 0.3333, 0.3762], ["H", 0.1667, 0.6667, 0.3521], ["H", 0.3333, 0.0, 0.3521], ["H", 0.1667, 0.1667, 0.3521], ["H", 0.3333, 0.5, 0.3521], ["H", 0.5, 0.8333, 0.3521], ["H", 0.5, 0.3333, 0.3521], ["H", 0.6667, 0.6667, 0.3521], ["H", 0.8333, 0.0, 0.3521], ["H", 0.6667, 0.1667, 0.3521], ["H", 0.8333, 0.5, 0.3521], ["H", 0.0, 0.8333, 0.3521], ["H", 0.0, 0.3333, 0.3521], ["Si", 0.9938, 0.4973, 0.9986], ["Si", 0.1623, 0.8327, 0.0008], ["Si", 0.9975, 0.9987, 0.0005], ["Si", 0.1675, 0.3375, 0.9984], ["Si", 0.3317, 0.6649, 0.9997], ["Si", 0.331, 0.17, 0.0002], ["Si", 0.5008, 0.503, 0.0013], ["Si", 0.6681, 0.8353, 0.9996], ["Si", 0.4976, 0.0004, 0.0011], ["Si", 0.6642, 0.3307, 1.0], ["Si", 0.8316, 0.6645, 0.9996], ["Si", 0.8288, 0.1658, 0.0003], ["C", 0.1633, 0.6649, 0.0129], ["C", 0.3304, 0.9996, 0.0144], ["C", 0.1632, 0.1681, 0.0134], ["C", 0.3326, 0.5002, 0.0148], ["C", 0.499, 0.8333, 0.0134], ["C", 0.5, 0.3348, 0.0139], ["C", 0.6675, 0.6688, 0.014], ["C", 0.833, 0.0011, 0.0146], ["C", 0.6636, 0.1659, 0.0148], ["C", 0.8296, 0.4978, 0.0142], ["C", 0.997, 0.8324, 0.0144], ["C", 0.9985, 0.3335, 0.0129], ["Si", 0.1659, 0.666, 0.0562], ["Si", 0.3328, 0.9999, 0.0568], ["Si", 0.1658, 0.1672, 0.0563], ["Si", 0.333, 0.4998, 0.0568], ["Si", 0.5, 0.8332, 0.0564], ["Si", 0.5003, 0.3337, 0.0567], ["Si", 0.6671, 0.6673, 0.0566], ["Si", 0.8335, 0.0003, 0.0568], ["Si", 0.6663, 0.1667, 0.057], ["Si", 0.8326, 0.4995, 0.0566], ["Si", 0.9994, 0.8332, 0.0569], ["Si", 0.0, 0.3335, 0.0561], ["C", 0.1667, 0.5, 0.0708], ["C", 0.3333, 0.8333, 0.0708], ["C", 0.1667, 1.0, 0.0708], ["C", 0.3333, 0.3333, 0.0708], ["C", 0.5, 0.6667, 0.0708], ["C", 0.5, 0.1667, 0.0708], ["C", 0.6667, 0.5, 0.0708], ["C", 0.8333, 0.8333, 0.0708], ["C", 0.6667, 1.0, 0.0708], ["C", 0.8333, 0.3333, 0.0708], ["C", 0.0, 0.6667, 0.0708], ["C", 0.0, 0.1667, 0.0708], ["Si", 0.1667, 0.5, 0.1134], ["Si", 0.3333, 0.8333, 0.1134], ["Si", 0.1667, 1.0, 0.1134], ["Si", 0.3333, 0.3333, 0.1134], ["Si", 0.5, 0.6667, 0.1134], ["Si", 0.5, 0.1667, 0.1134], ["Si", 0.6667, 0.5, 0.1134], ["Si", 0.8333, 0.8333, 0.1134], ["Si", 0.6667, 1.0, 0.1134], ["Si", 0.8333, 0.3333, 0.1134], ["Si", 0.0, 0.6667, 0.1134], ["Si", 0.0, 0.1667, 0.1134], ["C", 0.1667, 0.6667, 0.1276], ["C", 0.3333, 0.0, 0.1276], ["C", 0.1667, 0.1667, 0.1276], ["C", 0.3333, 0.5, 0.1276], ["C", 0.5, 0.8333, 0.1276], ["C", 0.5, 0.3333, 0.1276], ["C", 0.6667, 0.6667, 0.1276], ["C", 0.8333, 0.0, 0.1276], ["C", 0.6667, 0.1667, 0.1276], ["C", 0.8333, 0.5, 0.1276], ["C", 0.0, 0.8333, 0.1276], ["C", 0.0, 0.3333, 0.1276], ["Si", 0.1667, 0.6667, 0.1702], ["Si", 0.3333, 0.0, 0.1702], ["Si", 0.1667, 0.1667, 0.1702], ["Si", 0.3333, 0.5, 0.1702], ["Si", 0.5, 0.8333, 0.1702], ["Si", 0.5, 0.3333, 0.1702], ["Si", 0.6667, 0.6667, 0.1702], ["Si", 0.8333, 0.0, 0.1702], ["Si", 0.6667, 0.1667, 0.1702], ["Si", 0.8333, 0.5, 0.1702], ["Si", 0.0, 0.8333, 0.1702], ["Si", 0.0, 0.3333, 0.1702], ["C", 1.0, 0.5, 0.1842], ["C", 0.1667, 0.8333, 0.1842], ["C", 0.0, 0.0, 0.1842], ["C", 0.1667, 0.3333, 0.1842], ["C", 0.3333, 0.6667, 0.1842], ["C", 0.3333, 0.1667, 0.1842], ["C", 0.5, 0.5, 0.1842], ["C", 0.6667, 0.8333, 0.1842], ["C", 0.5, 1.0, 0.1842], ["C", 0.6667, 0.3333, 0.1842], ["C", 0.8333, 0.6667, 0.1842], ["C", 0.8333, 0.1667, 0.1842], ["Si", 1.0, 0.5, 0.2269], ["Si", 0.1667, 0.8333, 0.2269], ["Si", 0.0, 0.0, 0.2269], ["Si", 0.1667, 0.3333, 0.2269], ["Si", 0.3333, 0.6667, 0.2269], ["Si", 0.3333, 0.1667, 0.2269], ["Si", 0.5, 0.5, 0.2269], ["Si", 0.6667, 0.8333, 0.2269], ["Si", 0.5, 1.0, 0.2269], ["Si", 0.6667, 0.3333, 0.2269], ["Si", 0.8333, 0.6667, 0.2269], ["Si", 0.8333, 0.1667, 0.2269], ["C", 0.1667, 0.6667, 0.2411], ["C", 0.3333, 0.0, 0.2411], ["C", 0.1667, 0.1667, 0.2411], ["C", 0.3333, 0.5, 0.2411], ["C", 0.5, 0.8333, 0.2411], ["C", 0.5, 0.3333, 0.2411], ["C", 0.6667, 0.6667, 0.2411], ["C", 0.8333, 0.0, 0.2411], ["C", 0.6667, 0.1667, 0.2411], ["C", 0.8333, 0.5, 0.2411], ["C", 0.0, 0.8333, 0.2411], ["C", 0.0, 0.3333, 0.2411], ["H", 0.1667, 0.6667, 0.2652], ["H", 0.3333, 0.0, 0.2652], ["H", 0.1667, 0.1667, 0.2652], ["H", 0.3333, 0.5, 0.2652], ["H", 0.5, 0.8333, 0.2652], ["H", 0.5, 0.3333, 0.2652], ["H", 0.6667, 0.6667, 0.2652], ["H", 0.8333, 0.0, 0.2652], ["H", 0.6667, 0.1667, 0.2652], ["H", 0.8333, 0.5, 0.2652], ["H", 0.0, 0.8333, 0.2652], ["H", 0.0, 0.3333, 0.2652], ["O", 0.651, 0.3665, 0.848], ["O", 0.5036, 0.5167, 0.964], ["O", 0.9827, 0.9822, 0.9625], ["Ta", 0.3142, 0.8079, 0.6823], ["O", 0.4872, 0.913, 0.7771], ["O", 0.4337, 0.6444, 0.9075], ["O", 0.6862, 0.849, 0.963], ["O", 0.2211, 0.799, 0.8006], ["O", 0.8312, 0.708, 0.7435], ["O", 0.4211, 0.4953, 0.7028], ["O", 0.6618, 0.47, 0.9095], ["N", 0.4969, 0.9972, 0.6594], ["O", 0.1983, 0.6271, 0.7062], ["O", 0.3508, 0.2048, 0.652], ["O", 0.3826, 0.2003, 0.8611], ["O", 0.1464, 0.9962, 0.7474], ["Ta", 0.7058, 0.5678, 0.8314], ["O", 0.9706, 0.4892, 0.962], ["Ta", 0.3593, 0.5106, 0.9392], ["O", 0.334, 0.4472, 0.7974], ["N", 0.5178, 0.2193, 0.7051], ["N", 0.94, 0.8932, 0.7903], ["O", 0.1214, 0.9775, 0.847], ["O", 0.4523, 0.192, 0.7643], ["Ta", 0.3248, 0.0248, 0.9417], ["O", 0.8798, 0.0165, 0.8532], ["O", 0.6462, 0.3207, 0.6544], ["N", 0.1787, 0.3143, 0.8562], ["N", 0.473, 0.113, 0.9095], ["O", 0.7458, 0.2632, 0.7916], ["O", 0.4348, 0.719, 0.8356], ["O", 0.8859, 0.5548, 0.811], ["Ta", 0.3388, 0.0982, 0.7318], ["O", 0.8171, 0.3361, 0.7079], ["O", 0.1839, 0.8247, 0.6553], ["O", 0.9654, 0.6556, 0.9113], ["N", 0.6972, 0.7499, 0.8194], ["La", 0.2573, 0.4569, 0.7467], ["N", 0.2691, 0.2188, 0.7072], ["O", 0.7685, 0.9438, 0.7591], ["O", 0.6966, 0.7667, 0.7024], ["Ta", 0.923, 0.8811, 0.8328], ["Ta", 0.5821, 0.8926, 0.7442], ["O", 0.8436, 0.8535, 0.9124], ["Ta", 0.8305, 0.0123, 0.9385], ["O", 0.8119, 0.177, 0.6559], ["O", 0.795, 0.3184, 0.9124], ["O", 0.336, 0.6534, 0.9632], ["N", 0.3575, 0.6818, 0.6555], ["O", 0.0026, 0.4941, 0.6534], ["La", 0.6217, 0.783, 0.8762], ["O", 0.0883, 0.2201, 0.7673], ["N", 0.3297, 0.1731, 0.9622], ["O", 0.9599, 0.6239, 0.7057], ["Ta", 0.9787, 0.8175, 0.9322], ["O", 0.3317, 0.9277, 0.717], ["O", 0.467, 0.7837, 0.7085], ["O", 0.9591, 0.0428, 0.7134], ["N", 0.8079, 0.1484, 0.9619], ["Ta", 0.6501, 0.1617, 0.6824], ["O", 0.6821, 0.0053, 0.9111], ["Ta", 0.4968, 0.3716, 0.8846], ["O", 0.0233, 0.0343, 0.6552], ["O", 0.6577, 0.4904, 0.7033], ["Ta", 0.995, 0.0329, 0.7562], ["O", 0.1574, 0.5347, 0.8281], ["N", 0.166, 0.9591, 0.9108], ["Ta", 0.271, 0.0086, 0.8732], ["Ta", 0.094, 0.1854, 0.6866], ["O", 0.159, 0.8449, 0.9633], ["Ta", 0.7209, 0.7337, 0.7765], ["N", 0.5119, 0.5162, 0.856], ["La", 0.6931, 0.3707, 0.7516], ["Ta", 0.5162, 0.676, 0.6793], ["Ta", 0.4146, 0.8707, 0.8203], ["Ta", 0.0059, 0.4788, 0.6947], ["O", 0.4924, 0.0113, 0.9634], ["O", 0.6705, 0.3216, 0.9624], ["O", 0.8846, 0.2871, 0.8535], ["Ta", 0.9913, 0.2053, 0.8701], ["O", 0.5144, 0.5102, 0.652], ["O", 0.0733, 0.3397, 0.7064], ["O", 0.6485, 0.0574, 0.7185], ["O", 0.1881, 0.3622, 0.9617], ["O", 0.836, 0.683, 0.656], ["Ta", 0.8297, 0.4966, 0.9345], ["Ta", 0.712, 0.2387, 0.8317], ["O", 0.6566, 0.5315, 0.7864], ["O", 0.3091, 0.8707, 0.8569], ["Ta", 0.46, 0.3412, 0.6835], ["O", 0.5389, 0.6964, 0.7582], ["N", 0.8543, 0.705, 0.8559], ["Ta", 0.8108, 0.6736, 0.7001], ["N", 0.843, 0.6599, 0.961], ["O", 0.1644, 0.3259, 0.6531], ["O", 0.9836, 0.1619, 0.9108], ["Ta", 0.6489, 0.1534, 0.9308], ["O", 0.653, 0.8148, 0.6511], ["Ta", 0.316, 0.4881, 0.8354], ["O", 0.3591, 0.3656, 0.911], ["O", 0.0762, 0.52, 0.7649], ["N", 0.5772, 0.0409, 0.8357], ["Ta", 0.0737, 0.6024, 0.8008]]}, "structure_after_r2scan": {"lattice_angstrom": [[9.228, 5.328, 0.0], [-9.228, 5.328, 0.0], [0.0, 0.0, 44.395]], "sites_fractional": [["Si", 0.999, 0.4976, 0.6167], ["Si", 0.1673, 0.8322, 0.6178], ["Si", 0.0035, 0.0046, 0.6181], ["Si", 0.1653, 0.3313, 0.6166], ["Si", 0.336, 0.6668, 0.6168], ["Si", 0.3344, 0.1712, 0.6159], ["Si", 0.503, 0.5003, 0.6147], ["Si", 0.6645, 0.8313, 0.6155], ["Si", 0.4977, 0.9965, 0.6189], ["Si", 0.6623, 0.3297, 0.6177], ["Si", 0.834, 0.6688, 0.6192], ["Si", 0.8277, 0.1655, 0.6184], ["C", 0.1661, 0.6652, 0.6035], ["C", 0.3326, 0.0004, 0.6042], ["C", 0.1669, 0.167, 0.6021], ["C", 0.3333, 0.4987, 0.603], ["C", 0.4993, 0.8342, 0.6022], ["C", 0.5016, 0.3342, 0.6018], ["C", 0.6698, 0.667, 0.6023], ["C", 0.8339, 0.0011, 0.6043], ["C", 0.6632, 0.1645, 0.6035], ["C", 0.8317, 0.4998, 0.6048], ["C", 0.0009, 0.8345, 0.6049], ["C", 0.9973, 0.3309, 0.6035], ["Si", 0.1666, 0.6664, 0.5607], ["Si", 0.3333, 0.9999, 0.5611], ["Si", 0.1665, 0.1665, 0.5603], ["Si", 0.3331, 0.4997, 0.5604], ["Si", 0.4997, 0.834, 0.5604], ["Si", 0.5006, 0.3334, 0.56], ["Si", 0.6678, 0.6666, 0.5603], ["Si", 0.8336, 0.0007, 0.5611], ["Si", 0.6657, 0.1658, 0.5609], ["Si", 0.8326, 0.4999, 0.5613], ["Si", 0.0001, 0.8335, 0.5613], ["Si", 0.999, 0.3324, 0.5608], ["C", 0.1667, 0.5, 0.5465], ["C", 0.3333, 0.8333, 0.5465], ["C", 0.1667, 1.0, 0.5465], ["C", 0.3333, 0.3333, 0.5465], ["C", 0.5, 0.6667, 0.5465], ["C", 0.5, 0.1667, 0.5465], ["C", 0.6667, 0.5, 0.5465], ["C", 0.8333, 0.8333, 0.5465], ["C", 0.6667, 1.0, 0.5465], ["C", 0.8333, 0.3333, 0.5465], ["C", 0.0, 0.6667, 0.5465], ["C", 0.0, 0.1667, 0.5465], ["Si", 0.1667, 0.5, 0.5038], ["Si", 0.3333, 0.8333, 0.5038], ["Si", 0.1667, 1.0, 0.5038], ["Si", 0.3333, 0.3333, 0.5038], ["Si", 0.5, 0.6667, 0.5038], ["Si", 0.5, 0.1667, 0.5038], ["Si", 0.6667, 0.5, 0.5038], ["Si", 0.8333, 0.8333, 0.5038], ["Si", 0.6667, 1.0, 0.5038], ["Si", 0.8333, 0.3333, 0.5038], ["Si", 0.0, 0.6667, 0.5038], ["Si", 0.0, 0.1667, 0.5038], ["C", 0.1667, 0.6667, 0.4896], ["C", 0.3333, 0.0, 0.4896], ["C", 0.1667, 0.1667, 0.4896], ["C", 0.3333, 0.5, 0.4896], ["C", 0.5, 0.8333, 0.4896], ["C", 0.5, 0.3333, 0.4896], ["C", 0.6667, 0.6667, 0.4896], ["C", 0.8333, 0.0, 0.4896], ["C", 0.6667, 0.1667, 0.4896], ["C", 0.8333, 0.5, 0.4896], ["C", 0.0, 0.8333, 0.4896], ["C", 0.0, 0.3333, 0.4896], ["Si", 0.1667, 0.6667, 0.4471], ["Si", 0.3333, 0.0, 0.4471], ["Si", 0.1667, 0.1667, 0.4471], ["Si", 0.3333, 0.5, 0.4471], ["Si", 0.5, 0.8333, 0.4471], ["Si", 0.5, 0.3333, 0.4471], ["Si", 0.6667, 0.6667, 0.4471], ["Si", 0.8333, 0.0, 0.4471], ["Si", 0.6667, 0.1667, 0.4471], ["Si", 0.8333, 0.5, 0.4471], ["Si", 0.0, 0.8333, 0.4471], ["Si", 0.0, 0.3333, 0.4471], ["C", 1.0, 0.5, 0.4331], ["C", 0.1667, 0.8333, 0.4331], ["C", 0.0, 0.0, 0.4331], ["C", 0.1667, 0.3333, 0.4331], ["C", 0.3333, 0.6667, 0.4331], ["C", 0.3333, 0.1667, 0.4331], ["C", 0.5, 0.5, 0.4331], ["C", 0.6667, 0.8333, 0.4331], ["C", 0.5, 1.0, 0.4331], ["C", 0.6667, 0.3333, 0.4331], ["C", 0.8333, 0.6667, 0.4331], ["C", 0.8333, 0.1667, 0.4331], ["Si", 1.0, 0.5, 0.3904], ["Si", 0.1667, 0.8333, 0.3904], ["Si", 0.0, 0.0, 0.3904], ["Si", 0.1667, 0.3333, 0.3904], ["Si", 0.3333, 0.6667, 0.3904], ["Si", 0.3333, 0.1667, 0.3904], ["Si", 0.5, 0.5, 0.3904], ["Si", 0.6667, 0.8333, 0.3904], ["Si", 0.5, 1.0, 0.3904], ["Si", 0.6667, 0.3333, 0.3904], ["Si", 0.8333, 0.6667, 0.3904], ["Si", 0.8333, 0.1667, 0.3904], ["C", 0.1667, 0.6667, 0.3762], ["C", 0.3333, 0.0, 0.3762], ["C", 0.1667, 0.1667, 0.3762], ["C", 0.3333, 0.5, 0.3762], ["C", 0.5, 0.8333, 0.3762], ["C", 0.5, 0.3333, 0.3762], ["C", 0.6667, 0.6667, 0.3762], ["C", 0.8333, 0.0, 0.3762], ["C", 0.6667, 0.1667, 0.3762], ["C", 0.8333, 0.5, 0.3762], ["C", 0.0, 0.8333, 0.3762], ["C", 0.0, 0.3333, 0.3762], ["H", 0.1667, 0.6667, 0.3521], ["H", 0.3333, 0.0, 0.3521], ["H", 0.1667, 0.1667, 0.3521], ["H", 0.3333, 0.5, 0.3521], ["H", 0.5, 0.8333, 0.3521], ["H", 0.5, 0.3333, 0.3521], ["H", 0.6667, 0.6667, 0.3521], ["H", 0.8333, 0.0, 0.3521], ["H", 0.6667, 0.1667, 0.3521], ["H", 0.8333, 0.5, 0.3521], ["H", 0.0, 0.8333, 0.3521], ["H", 0.0, 0.3333, 0.3521], ["Si", 0.997, 0.4976, 0.9988], ["Si", 0.1656, 0.8342, 0.0005], ["Si", 0.9988, 0.998, 0.0007], ["Si", 0.1681, 0.3359, 0.9989], ["Si", 0.3336, 0.6641, 0.9994], ["Si", 0.3325, 0.1699, 0.0004], ["Si", 0.5022, 0.5022, 0.0012], ["Si", 0.6689, 0.8341, 0.9995], ["Si", 0.4989, 0.0006, 0.0008], ["Si", 0.6674, 0.3315, 0.0003], ["Si", 0.8341, 0.6646, 0.9997], ["Si", 0.8309, 0.1651, 0.0006], ["C", 0.1661, 0.6659, 0.0126], ["C", 0.3326, 0.0003, 0.0145], ["C", 0.1642, 0.1673, 0.0136], ["C", 0.3339, 0.4995, 0.0148], ["C", 0.5001, 0.8332, 0.013], ["C", 0.5021, 0.3349, 0.0139], ["C", 0.6688, 0.668, 0.0139], ["C", 0.8339, 0.9999, 0.0147], ["C", 0.6651, 0.1656, 0.0147], ["C", 0.8324, 0.4982, 0.0143], ["C", 0.9995, 0.8326, 0.0144], ["C", 0.0001, 0.3333, 0.0131], ["Si", 0.1664, 0.6662, 0.0561], ["Si", 0.3331, 0.9999, 0.0568], ["Si", 0.1658, 0.1669, 0.0565], ["Si", 0.3331, 0.4997, 0.0568], ["Si", 0.5, 0.8332, 0.0563], ["Si", 0.5006, 0.3337, 0.0567], ["Si", 0.6673, 0.6671, 0.0566], ["Si", 0.8335, 0.9999, 0.0568], ["Si", 0.6663, 0.1665, 0.057], ["Si", 0.833, 0.4995, 0.0566], ["Si", 0.9997, 0.833, 0.0568], ["Si", 0.0002, 0.3333, 0.0562], ["C", 0.1667, 0.5, 0.0708], ["C", 0.3333, 0.8333, 0.0708], ["C", 0.1667, 1.0, 0.0708], ["C", 0.3333, 0.3333, 0.0708], ["C", 0.5, 0.6667, 0.0708], ["C", 0.5, 0.1667, 0.0708], ["C", 0.6667, 0.5, 0.0708], ["C", 0.8333, 0.8333, 0.0708], ["C", 0.6667, 1.0, 0.0708], ["C", 0.8333, 0.3333, 0.0708], ["C", 0.0, 0.6667, 0.0708], ["C", 0.0, 0.1667, 0.0708], ["Si", 0.1667, 0.5, 0.1134], ["Si", 0.3333, 0.8333, 0.1134], ["Si", 0.1667, 1.0, 0.1134], ["Si", 0.3333, 0.3333, 0.1134], ["Si", 0.5, 0.6667, 0.1134], ["Si", 0.5, 0.1667, 0.1134], ["Si", 0.6667, 0.5, 0.1134], ["Si", 0.8333, 0.8333, 0.1134], ["Si", 0.6667, 1.0, 0.1134], ["Si", 0.8333, 0.3333, 0.1134], ["Si", 0.0, 0.6667, 0.1134], ["Si", 0.0, 0.1667, 0.1134], ["C", 0.1667, 0.6667, 0.1276], ["C", 0.3333, 0.0, 0.1276], ["C", 0.1667, 0.1667, 0.1276], ["C", 0.3333, 0.5, 0.1276], ["C", 0.5, 0.8333, 0.1276], ["C", 0.5, 0.3333, 0.1276], ["C", 0.6667, 0.6667, 0.1276], ["C", 0.8333, 0.0, 0.1276], ["C", 0.6667, 0.1667, 0.1276], ["C", 0.8333, 0.5, 0.1276], ["C", 0.0, 0.8333, 0.1276], ["C", 0.0, 0.3333, 0.1276], ["Si", 0.1667, 0.6667, 0.1702], ["Si", 0.3333, 0.0, 0.1702], ["Si", 0.1667, 0.1667, 0.1702], ["Si", 0.3333, 0.5, 0.1702], ["Si", 0.5, 0.8333, 0.1702], ["Si", 0.5, 0.3333, 0.1702], ["Si", 0.6667, 0.6667, 0.1702], ["Si", 0.8333, 0.0, 0.1702], ["Si", 0.6667, 0.1667, 0.1702], ["Si", 0.8333, 0.5, 0.1702], ["Si", 0.0, 0.8333, 0.1702], ["Si", 0.0, 0.3333, 0.1702], ["C", 1.0, 0.5, 0.1842], ["C", 0.1667, 0.8333, 0.1842], ["C", 0.0, 0.0, 0.1842], ["C", 0.1667, 0.3333, 0.1842], ["C", 0.3333, 0.6667, 0.1842], ["C", 0.3333, 0.1667, 0.1842], ["C", 0.5, 0.5, 0.1842], ["C", 0.6667, 0.8333, 0.1842], ["C", 0.5, 1.0, 0.1842], ["C", 0.6667, 0.3333, 0.1842], ["C", 0.8333, 0.6667, 0.1842], ["C", 0.8333, 0.1667, 0.1842], ["Si", 1.0, 0.5, 0.2269], ["Si", 0.1667, 0.8333, 0.2269], ["Si", 0.0, 0.0, 0.2269], ["Si", 0.1667, 0.3333, 0.2269], ["Si", 0.3333, 0.6667, 0.2269], ["Si", 0.3333, 0.1667, 0.2269], ["Si", 0.5, 0.5, 0.2269], ["Si", 0.6667, 0.8333, 0.2269], ["Si", 0.5, 1.0, 0.2269], ["Si", 0.6667, 0.3333, 0.2269], ["Si", 0.8333, 0.6667, 0.2269], ["Si", 0.8333, 0.1667, 0.2269], ["C", 0.1667, 0.6667, 0.2411], ["C", 0.3333, 0.0, 0.2411], ["C", 0.1667, 0.1667, 0.2411], ["C", 0.3333, 0.5, 0.2411], ["C", 0.5, 0.8333, 0.2411], ["C", 0.5, 0.3333, 0.2411], ["C", 0.6667, 0.6667, 0.2411], ["C", 0.8333, 0.0, 0.2411], ["C", 0.6667, 0.1667, 0.2411], ["C", 0.8333, 0.5, 0.2411], ["C", 0.0, 0.8333, 0.2411], ["C", 0.0, 0.3333, 0.2411], ["H", 0.1667, 0.6667, 0.2652], ["H", 0.3333, 0.0, 0.2652], ["H", 0.1667, 0.1667, 0.2652], ["H", 0.3333, 0.5, 0.2652], ["H", 0.5, 0.8333, 0.2652], ["H", 0.5, 0.3333, 0.2652], ["H", 0.6667, 0.6667, 0.2652], ["H", 0.8333, 0.0, 0.2652], ["H", 0.6667, 0.1667, 0.2652], ["H", 0.8333, 0.5, 0.2652], ["H", 0.0, 0.8333, 0.2652], ["H", 0.0, 0.3333, 0.2652], ["O", 0.649, 0.3454, 0.8477], ["O", 0.5043, 0.5129, 0.9638], ["O", 0.9844, 0.9811, 0.9627], ["Ta", 0.3133, 0.8065, 0.6813], ["O", 0.4752, 0.8906, 0.7782], ["O", 0.4185, 0.624, 0.9062], ["O", 0.6861, 0.8447, 0.9629], ["O", 0.2126, 0.7725, 0.8036], ["O", 0.8501, 0.7448, 0.7407], ["O", 0.4129, 0.482, 0.7024], ["O", 0.6711, 0.4663, 0.9097], ["N", 0.4915, 0.9881, 0.6586], ["O", 0.1854, 0.6281, 0.7038], ["O", 0.3454, 0.2005, 0.6522], ["O", 0.3804, 0.1859, 0.8601], ["O", 0.1392, 0.975, 0.7467], ["Ta", 0.7015, 0.5437, 0.8301], ["O", 0.9792, 0.4901, 0.9622], ["Ta", 0.3551, 0.5002, 0.9397], ["O", 0.3405, 0.4242, 0.7991], ["N", 0.5117, 0.2054, 0.705], ["N", 0.9294, 0.8767, 0.7902], ["O", 0.1098, 0.9621, 0.8444], ["O", 0.4443, 0.1836, 0.7642], ["Ta", 0.3341, 0.035, 0.9407], ["O", 0.8695, 0.9926, 0.8547], ["O", 0.6396, 0.3117, 0.6548], ["N", 0.1782, 0.2908, 0.8564], ["N", 0.4908, 0.1439, 0.9107], ["O", 0.7362, 0.2322, 0.7898], ["O", 0.432, 0.7009, 0.8377], ["O", 0.8805, 0.5147, 0.8119], ["Ta", 0.3322, 0.0872, 0.7318], ["O", 0.8104, 0.3133, 0.7064], ["O", 0.1809, 0.8231, 0.6551], ["O", 0.9749, 0.6604, 0.9114], ["N", 0.6879, 0.7294, 0.8187], ["La", 0.2559, 0.427, 0.7483], ["N", 0.2642, 0.2079, 0.7078], ["O", 0.7583, 0.9317, 0.7593], ["O", 0.6854, 0.7459, 0.7015], ["Ta", 0.9069, 0.8583, 0.8321], ["Ta", 0.5714, 0.8763, 0.7446], ["O", 0.8463, 0.8491, 0.9127], ["Ta", 0.829, 0.0079, 0.9383], ["O", 0.807, 0.1674, 0.6554], ["O", 0.8119, 0.3222, 0.9132], ["O", 0.3382, 0.6484, 0.9629], ["N", 0.3524, 0.6745, 0.6552], ["O", 0.9962, 0.4895, 0.654], ["La", 0.6169, 0.7598, 0.8769], ["O", 0.079, 0.1935, 0.7666], ["N", 0.3305, 0.1738, 0.9626], ["O", 0.9324, 0.5856, 0.7116], ["Ta", 0.9875, 0.8222, 0.9326], ["O", 0.33, 0.9191, 0.7169], ["O", 0.4582, 0.7695, 0.7084], ["O", 0.9519, 0.0355, 0.712], ["N", 0.812, 0.1462, 0.9623], ["Ta", 0.6455, 0.1493, 0.6823], ["O", 0.6816, 0.0053, 0.912], ["Ta", 0.5015, 0.3496, 0.8869], ["O", 0.0229, 0.027, 0.6548], ["O", 0.6512, 0.4808, 0.7053], ["Ta", 0.9843, 0.0075, 0.7542], ["O", 0.159, 0.5106, 0.8298], ["N", 0.1708, 0.9636, 0.9104], ["Ta", 0.2558, 0.997, 0.8706], ["Ta", 0.0917, 0.1763, 0.6859], ["O", 0.1662, 0.8511, 0.9629], ["Ta", 0.718, 0.7202, 0.7756], ["N", 0.516, 0.4971, 0.8566], ["La", 0.6893, 0.3422, 0.7496], ["Ta", 0.5088, 0.6645, 0.6787], ["Ta", 0.4112, 0.8522, 0.8219], ["Ta", 0.0032, 0.466, 0.695], ["O", 0.4933, 0.0127, 0.963], ["O", 0.679, 0.3248, 0.9627], ["O", 0.8842, 0.2662, 0.852], ["Ta", 0.9886, 0.1853, 0.8696], ["O", 0.5138, 0.504, 0.6522], ["O", 0.0732, 0.3322, 0.707], ["O", 0.6365, 0.0416, 0.7184], ["O", 0.1851, 0.3551, 0.9619], ["O", 0.8382, 0.6756, 0.6566], ["Ta", 0.8413, 0.5016, 0.9347], ["Ta", 0.7131, 0.2222, 0.8303], ["O", 0.6736, 0.5239, 0.7836], ["O", 0.3102, 0.865, 0.8583], ["Ta", 0.4584, 0.3332, 0.6838], ["O", 0.5339, 0.6801, 0.7577], ["N", 0.8505, 0.6806, 0.854], ["Ta", 0.8089, 0.6633, 0.7002], ["N", 0.8497, 0.6601, 0.9611], ["O", 0.1588, 0.3208, 0.6532], ["O", 0.9827, 0.1533, 0.9109], ["Ta", 0.6612, 0.1623, 0.9316], ["O", 0.6475, 0.8093, 0.6514], ["Ta", 0.3195, 0.4662, 0.8368], ["O", 0.3675, 0.3565, 0.9119], ["O", 0.0898, 0.502, 0.766], ["N", 0.5782, 0.0234, 0.8357], ["Ta", 0.0732, 0.5743, 0.8023]]}, "definitions": "The barrier for holes is the channel's valence edge less the insulator's, and that for electrons is the insulator's conduction edge less the channel's. By our own rule, the glass's valence edge passes over one filled level for every 20 anions, which in oxides usually puts it 0.2 to 0.7 eV under the highest, and with nitrogen can put it further. Its conduction edge passes over up to as many empty levels that are spread over fewer than ten atoms.", "run_times": ["r²SCAN and HSE06 on the channel's crystal (8 atoms): 8 s on 16 vCPUs (Intel Xeon).", "melt, quench and vibrations of the glass with PET-MAD, 6 runs (99 atoms): 1,148 to 2,768 s each on 4 vCPUs (AMD EPYC, Intel Xeon).", "r²SCAN relaxation of the glass in the DFT code, 6 runs (99 atoms): 206 to 653 s each on 16 vCPUs (AMD EPYC, Intel Xeon).", "levels of the glass in the DFT code, once with HSE06 and twice with dielectric-dependent PBE0, 6 runs (99 atoms): 255 to 843 s each on 16 vCPUs (AMD EPYC).", "melt and quench of the insulator on the channel with PET-MAD, 10 runs (271 atoms): 678 to 1,965 s each on 16 vCPUs (AMD EPYC, Intel Xeon).", "r²SCAN relaxation of the stack in the DFT code, 10 runs (367 atoms): 216 to 543 s each on 16 vCPUs (AMD EPYC, Intel Xeon)."]}